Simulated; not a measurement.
{"formula": "ZrAl3", "space_group": "I4/mmm", "property": "core-level shift in X-ray photoemission", "of": {"line": "Zr 3d", "reference": "zirconium, in space group 194"}, "method": {"name": "r²SCAN without spin–orbit coupling, with a core electron lifted to the Fermi level on one atom in a supercell of 72 atoms, and the valence electrons relaxed (ΔSCF). Our own script subtracts the reference crystal's result", "program": "VASP 6.6.1", "known_error": "In our tests on 43 lines of metals it missed the measured shifts by 0.3 eV on average, and Pd's and Pt's in intermetallics were about 0.6 too high."}, "notes": ["A positive shift is a higher binding energy than the reference's. The initial-state part is from the level's depth in the ground state, and the screening part is positive where the hole is screened less well than in the reference. Satellites, vibrations and surfaces are left out.", "The level's depth is from the crystal's own cell, and the screening part from two runs of the supercell with the same settings, with the hole and without. There the hole's atom is a species of its own, and the others may have softer PAW files.", "The reference was calculated at its measured structure."], "caution": "The crystal's structure or ground state is in some doubt; see the notes after the results.", "values": {"binding_energy_from_the_fermi_level_eV": 178.63, "binding_energy_shift_eV": -0.17, "initial_state_part_eV": -0.31, "screening_part_eV": 0.14, "counted_from": "the Fermi level", "reference_counted_from": "the Fermi level"}, "structure": {"cell": {"a": 4.001, "c": 17.23}, "sites": [["Zr", "4e", 0, 0, 0.1189], ["Al", "4c", 0, 0.5, 0], ["Al", "4d", 0, 0.5, 0.25], ["Al", "4e", 0, 0, 0.3746]], "relaxed_in": "r²SCAN", "starting_structure": "a measured one from the Crystallography Open Database"}, "ground_state": {"method": "r²SCAN", "program": "our DFT code", "energy_above_hull_meV_per_atom": 0, "magnetic_order": "none"}, "notes_on_the_results": {"notes": ["The remaining notes are on the crystal's structure and ground state.", "Only estimates put some other structures of this formula higher, so one may still be lower. They rest on stored DFT results in our DFT code's r²SCAN."]}, "run_times": {"this_property": ["VASP, r²SCAN ground state with its core levels, 2 runs: 45 s (2 atoms, 5,733 k-points) and 47 s (8 atoms, 576 k-points) on 16 vCPUs.", "VASP, r²SCAN ΔSCF core-level binding energy from a ground state and a core-hole run, 2 runs: 9.2 min (36 atoms, 48 k-points) and 10 min (72 atoms, 3×3×3 k-mesh) on 16 vCPUs.", "Together these used 5.6 vCPU-hours.", "Its runs, timed or not, include those on its reference."]}}